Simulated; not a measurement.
{"formula": "Sc2GaVO6", "space_group": "R3", "property": "altermagnetism and spin splitting", "method": {"name": "r²SCAN+U (U = 1 eV on V)", "program": "dft", "known_error": "Its classing of a given order agreed with a second analysis for all 137 antiferromagnets in our tests, so it is as sure as the calculated order and structure."}, "notes": ["These values belong to the calculated collinear order, which may well not be the real one, and another order would have others.", "The remaining notes are on the crystal's structure and ground state.", "In our tests on oxides, the gap in r²SCAN with a U missed measured ones by 0.5 eV on average, and was about as often too wide as too narrow.", "r²SCAN+U can choose the wrong magnetic order, or give one to a crystal that really has none."], "values": {"is_altermagnet": false, "largest_spin_moment_within_a_sphere_μB": 1.51}, "structure": {"cell": {"a": 5.184, "c": 13.832}, "sites": [["Sc", "3a", 0, 0, 0], ["Sc", "3a", 0, 0, 0.4965], ["Ga", "3a", 0, 0, 0.2111], ["V", "3a", 0, 0, 0.7082], ["O", "9b", 0.0447, 0.3528, 0.2752], ["O", "9b", 0.0463, 0.6887, 0.7763]], "relaxed_in": "r²SCAN+U (U = 1 eV on V)", "starting_structure": "a calculated one from the Alexandria database"}, "ground_state": {"method": "r²SCAN+U", "program": "dft", "energy_above_hull_meV_per_atom": 52, "magnetic_order": "antiferromagnetic"}, "notes_on_the_results": {"notes": ["In the calculated order, spins are opposed in 2/3 of the V–V pairs at 5.18 Å and in 2/3 at 5.50 Å. The real crystal's pattern can be another.", "It isn't an altermagnet, since a translation takes one spin's atoms to the other's, which makes the two spins' bands the same at every k-point. None of the orders that were searched is one."]}}